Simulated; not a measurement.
{"formula": "Sc2Co12P7", "space_group": "P-6", "property": "surface energy and work function", "of": {"face": "(1 1 -2 0)", "terminations": ["Sc (out of Sc2P), with CoP at 0.79 Å beneath it as cut", "Co, with ScP (out of Sc2P) at 0.17 Å, Co at 0.31 Å and P at 0.94 Å beneath it as cut"]}, "method": {"name": "r²SCAN on a slab", "program": "dft", "known_error": "In our r²SCAN tests on four faces of Fe and Ni, work functions were 0.25 to 1.0 eV too low, and Fe's mean surface energy matched measurement; other magnets' are untested."}, "notes": ["The slab was started in the crystal's magnetic order, and no other was tried at the face.", "The surface stress is rough: in our test on one face of a metal, it went from 0.8 to 1.9 N/m with the mesh and the thickness.", "The moments are sizes, for each element's outermost atoms, however deep those lie. Each is within a sphere whose radius is about 0.4 of its atom's shortest bond, so a change in that bond at the face changes the value by that alone.", "The cut isn't flat, but goes round some atoms.", "The cut breaks 20.5 Sc–Co (2.85 to 3.14 Å), 18.6 Co–P (2.11 to 2.50 Å), 16.7 Co–Co (2.51 to 2.63 Å) and 7.4 Sc–P (2.73 to 2.75 Å) bonds per nm², for the two new faces together.", "The slab's two sides differ, so its energy and stress are their means, and any pair of numbers is in the order of the terminations.", "The slab is bare and stoichiometric. A learned potential (PET-OMat) chose its cut and starting positions, from which r²SCAN relaxed it, with its middle held. A reconstruction may have been missed, and no other thickness was tried.", "The remaining notes are on the crystal's structure and ground state.", "r²SCAN puts the magnetic metals Cr, Fe and Co too low in energy beside many of their compounds, so one that has been made can seem unstable, most of all where that element is among its competing phases.", "r²SCAN can give a metal moments that are too large, or that the real one lacks, and can choose the wrong order."], "structure": {"cell": {"a": 8.843, "c": 3.51}, "sites": [["Sc", "1a", 0, 0, 0], ["Sc", "1d", "1/3", "2/3", 0.5], ["Co", "3j", 0.1012, 0.3949, 0], ["Co", "3j", 0.3923, 0.2153, 0], ["Co", "3k", 0.0504, 0.77, 0.5], ["Co", "3k", 0.5351, 0.102, 0.5], ["P", "1e", "2/3", "1/3", 0], ["P", "3j", 0.0802, 0.6291, 0], ["P", "3k", 0.2578, 0.0421, 0.5]], "relaxed_in": "r²SCAN", "starting_structure": "a calculated one from the Materials Project", "slab": {"atoms": 63, "thickness_A": 13.3, "surface_cell": {"a": 3.51, "b": 15.32, "gamma": 90.0}}}, "values": {"mean_surface_energy_J_per_m2": 2.24, "work_function_eV": [3.74, 4.03], "mean_tensile_surface_stress_averaged_over_directions_N_per_m": 0.0, "outer_atoms_move_out_from_slab_middle_A": [{"Sc": -0.31}, {"Co": -0.04}], "moment_within_spheres_of_topmost_atoms_μB": [{"Co": 1.1}, {"Co": 1.23}], "their_moment_within_spheres_in_the_crystal_μB": [{"Co": 0.27}, {"Co": 0.36}]}, "ground_state": {"method": "r²SCAN", "program": "dft", "energy_above_hull_meV_per_atom": 1, "magnetic_order": "ferromagnetic"}, "notes_on_the_results": {"notes": ["Another cut of this face gives 2.32 J/m², as the mean of its two sides."]}, "run_times": {"this_property": ["The learned potential PET-OMat, first guess at the structure, which DFT may not use (21 atoms): 10 s on 4 vCPUs (Intel Xeon).", "The learned potential PET-OMat, screening and relaxations of candidate slabs, 4 runs: from 46 s to 2.8 min (both of those: at most 96 atoms, 1 face) on 16 vCPUs, summing to 7.4 min.", "r²SCAN relaxation in a fixed cell, with its SCF unconverged, 2 runs (105 atoms, 16 k-points, spin-polarised, cell with vacuum): 3.8 to 6.9 min each on one H100 GPU.", "r²SCAN relaxation in a fixed cell, out of memory (105 atoms, 16 k-points, spin-polarised, cell with vacuum): 8 s on 32 vCPUs (AMD EPYC).", "r²SCAN relaxation in a fixed cell (42 atoms, 55 k-points, spin-polarised, cell with vacuum, 6 steps): 11 s on one H100 GPU.", "r²SCAN single point, 2 runs (spin-polarised): 4.9 min (42 atoms, 112 k-points, cell with vacuum) and 5.4 min (21 atoms, 1,008 k-points) on 16 vCPUs.", "r²SCAN single point (21 atoms, 960 k-points, spin-polarised): 9 s on one H100 GPU.", "r²SCAN relaxation in a fixed cell, 2 runs (63 atoms, 33 k-points, spin-polarised, cell with vacuum): 5.2 min (6 steps) and 7.7 min (9 steps) on 16 vCPUs (AMD EPYC).", "r²SCAN single point, 2 runs (63 atoms, 64 k-points, spin-polarised, cell with vacuum): 5.9 to 7.1 min each on 16 vCPUs (AMD EPYC).", "Together these used 12 vCPU-hours and 11 min of an H100.", "These runs were for 4 cuts of its faces together."]}}